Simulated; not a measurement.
{"formula": "ScPtSb", "space_group": "F-43m", "property": "self-trapping of a carrier as a small polaron", "of": {"carrier": "electron"}, "method": {"name": "r²SCAN supercell at one k-point, searched from several distortions in PBEsol, with the carrier's self-interaction avoided by taking its energy from an orbital of the distorted, neutral cell and its forces from a run with a twentieth of it", "program": "VASP 6.6.1, with our DFT code for the permittivities", "known_error": "In 34 cases in oxides and halides, of which only three were free holes, it agreed with measurement on whether a carrier traps itself."}, "notes": ["A starting distortion around a single atom was calculated for Sc and Pt, and for no other element.", "The values leave out spin–orbit coupling.", "The remaining notes are on the crystal's structure and ground state.", "With spin–orbit coupling a gap in r²SCAN is usually too narrow, so it needn't be nearer the real one than the gap without."], "caution": "The crystal's structure or ground state is in some doubt; see the notes after the results.", "values": {"trapping_energy_eV": 0.0}, "structure": {"cell": {"a": 6.352}, "sites": [["Sc", "4a", 0, 0, 0], ["Pt", "4c", 0.25, 0.25, 0.25], ["Sb", "4b", 0.5, 0.5, 0.5]], "relaxed_in": "r²SCAN", "starting_structure": "a calculated one from the Materials Project"}, "ground_state": {"method": "r²SCAN", "program": "our DFT code", "energy_above_hull_meV_per_atom": 0, "magnetic_order": "none"}, "notes_on_the_results": {"notes": ["The supercell has 48 atoms, and its images lie 11.0 Å apart. In that cell, at one mean-value k-point, away from Γ, VASP relaxed two starting distortions with PBEsol, in which none bound the electron, and then the likeliest of them with r²SCAN. In r²SCAN, at that k-point, the undistorted cell's lowest empty orbital is 49% on Pt, 41% on Sc and 10% on Sb, counting only what lies within spheres about the atoms, which would miss much of it if it is s-like.", "No self-trapped electron was found. From the likeliest starting structure it spread too far to count as localised in both functionals, even when the forces that it exerts on the atoms were artificially increased. So the trapping energy is given as 0. A large polaron, wider than the cell, isn't ruled out.", "The remaining notes are on the crystal's structure and ground state.", "Without spin–orbit coupling, a narrow gap in r²SCAN of a compound of Sb, Te, Hg or Tl can be too wide as well as too narrow."]}, "run_times": {"this_property": ["Our DFT code, r²SCAN single point (3 atoms, 5×5×5 k-mesh): 4 s on 4 vCPUs (Intel Xeon).", "Our DFT code, r²SCAN DFPT Γ-point phonons, permittivity and Born charges with their ground state (3 atoms, 7×7×7 k-mesh, further k-points of its own for the field's response): 21 s on 4 vCPUs (Intel Xeon)."]}}